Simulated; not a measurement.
{"material": "amorphous Zn₆₃Sn₂₂In₁₅ oxide", "nominal_atomic_percent": {"In": 6.54, "O": 56.43, "Sn": 9.59, "Zn": 27.45}, "how_its_cells_were_made": "The learned potential PET-MAD-S 1.6 cooled 6 melts of about 99 atoms (starting temperature 3000 to 4000 K) at 66 to 87 K/ps, with its pressure corrected to DFT's, to 45% of their starting temperature, and then to 300 K in a few ps. VASP, in r²SCAN+rVV10 without spin, then relaxed each glass's atoms and volume at 0 K. Springs kept the hot anions from pairing. So fast a quench leaves more disorder than a real glass has, and the composition may really crystallise or unmix.", "cell": "Number 6 of 6. One cell's values scatter about the glass's.", "atoms_in_the_cell": {"In": 6, "O": 54, "Sn": 9, "Zn": 27}, "structure": {"method": "A learned potential's quench, last relaxed in r²SCAN+rVV10 by our DFT code.", "cubic_cell_side_angstrom": 10.682, "positions_angstrom": {"In": [[1.93, 0.3, 10.22], [10.38, 6.93, 6.62], [3.79, 0.09, 2.36], [1.48, 7.71, 9.26], [10.48, 10.51, 7.08], [0.72, 1.02, 4.19]], "O": [[6.86, 5.46, 10.35], [4.24, 1.85, 6.39], [8.23, 2.1, 1.72], [7.66, 5.4, 4.68], [2.44, 4.26, 2.5], [6.76, 0.2, 6.16], [4.14, 6.23, 0.4], [3.67, 9.42, 4.06], [6.65, 2.91, 3.84], [3.52, 8.12, 8.97], [0.36, 1.4, 0.53], [5.02, 5.75, 7.72], [5.85, 3.21, 0.86], [5.34, 0.55, 1.01], [5.84, 0.13, 3.36], [8.75, 10.33, 8.24], [9.72, 0.07, 5.13], [8.8, 7.5, 10.24], [0.65, 8.27, 5.06], [2.47, 7.24, 2.76], [6.66, 3.36, 6.76], [1.34, 6.11, 7.94], [0.1, 8.58, 7.86], [3.02, 1.87, 0.59], [6.6, 8.14, 8.26], [1.02, 6.75, 0.4], [8.19, 10.25, 0.31], [3.31, 7.24, 5.91], [0.62, 1.47, 8.24], [5.91, 8.1, 5.49], [8.69, 8.08, 5.62], [4.3, 9.65, 6.79], [0.66, 9.37, 10.36], [8.78, 4.88, 1.71], [4.69, 3.49, 9.07], [2.87, 9.55, 0.96], [0.96, 3.89, 10.53], [3.3, 0.94, 8.79], [2.65, 3.83, 7.48], [7.84, 8.81, 3.18], [0.05, 10.24, 2.66], [0.03, 2.77, 3.06], [6.08, 0.96, 9.14], [5.91, 8.35, 0.85], [4.16, 4.47, 5.17], [10.25, 7.49, 2.68], [8.58, 2.8, 9.58], [0.69, 5.52, 5.27], [1.69, 0.09, 6.1], [8.97, 5.72, 7.54], [5.65, 6.45, 3.22], [1.55, 2.62, 5.4], [2.52, 1.54, 3.14], [9.02, 3.05, 5.27]], "Sn": [[4.73, 7.71, 7.37], [5.32, 10.02, 5.07], [4.79, 1.94, 10.3], [1.46, 2.82, 1.57], [2.33, 1.79, 7.12], [9.75, 9.03, 3.98], [4.77, 3.77, 7.04], [7.27, 7.25, 4.3], [7.74, 3.74, 0.45]], "Zn": [[3.0, 3.28, 4.15], [5.07, 0.52, 7.66], [7.31, 1.97, 5.49], [10.47, 2.56, 9.65], [7.93, 0.94, 9.48], [0.99, 6.67, 3.79], [8.18, 4.48, 6.38], [8.68, 3.39, 3.26], [7.9, 6.35, 8.93], [2.42, 5.52, 6.29], [7.12, 8.67, 10.09], [2.39, 9.02, 5.61], [9.5, 0.61, 1.44], [0.05, 3.77, 4.94], [9.59, 9.17, 9.66], [9.74, 6.49, 1.02], [7.66, 9.26, 6.97], [4.1, 8.25, 0.16], [5.94, 6.41, 1.27], [3.97, 7.32, 3.94], [4.96, 5.28, 9.66], [5.87, 4.61, 4.17], [6.31, 1.84, 2.31], [1.71, 4.59, 9.01], [6.79, 9.86, 1.78], [2.51, 5.84, 1.38], [1.17, 8.53, 1.58]]}}, "density": {"method": "The volume that VASP's r²SCAN+rVV10 gave after the learned potential's quench.", "known_error": "It was 4% from the measured density (root mean square) in 45 oxide glasses and dense films.", "g_per_cm3": 5.98}, "thermal_conductivity": {"method": "Calculated by the harmonic theory of Allen and Feldman, in r²SCAN+rVV10 without spin, by our plane-wave PAW DFT code. That relaxed the cell's atoms again at its volume, to 0.003 eV/Å, and found its force constants by perturbation theory, at 500 eV and Γ. They were interpolated to 4×4×4 wavevectors, with the long-ranged forces of the Born charges. A mode's diffusivity sums its couplings to the others by the heat flux, and we gave that sum's delta function a Gaussian's standard deviation of 1 meV, which is four spacings of the lower half of the modes. The modes have Bose–Einstein statistics, and the structure is frozen at every temperature. Anharmonicity, the long free paths of sound waves, any electrons' heat and a film's interfaces are left out.", "known_error": "It usually reads low, and it failed its check on films. For about 55 bulk oxide glasses at room temperature, it gave a median 0.8 of the measured value, and 0.65 to 1.1 for eight in ten. About a quarter of those were measured as diffusivities, which we multiplied by our own heat capacities. For 19 oxide and nitride films the median was 0.8 too, but that range was 0.5 to 1.6, and it predicted the changes between one laboratory's films no better than assuming none. In–Zn and In–Ga–Zn oxides read 0.45 to 0.75, and no oxide of Hf or Zr could be checked. Other temperatures are nearly unchecked, and the cold values can be much lower still, as Si₃N₄'s was at 100 K.", "at_300_k_w_per_m_k": 0.791, "along_x_y_and_z_at_300_k_w_per_m_k": [0.75, 0.823, 0.799], "by_temperature_w_per_m_k": {"100 K": 0.449, "150 K": 0.586, "200 K": 0.681, "250 K": 0.746, "300 K": 0.791, "400 K": 0.844, "500 K": 0.874, "600 K": 0.891}}, "dielectric_response": {"method": "Perturbation theory in r²SCAN+rVV10 by our DFT code, on a shifted 2×2×2 mesh, with the ions' part from the harmonic modes at Γ. One soft mode can dominate that part in a cell.", "known_error": "These weren't themselves checked against measurements. In 356 oxide cells both constants were a median 2% above those of a method in VASP, whose static constant erred by about 25% against measured oxides. That one was 1.6 to 1.8 times too high for five of nine films with much La or Zr, and only 0.4 to 0.6 of the four highest measured constants, those of Nb₂O₅, SrTa₂O₆, LaLuO₃ and a bismuth borate.", "electronic_dielectric_constant": 4.24, "static_dielectric_constant": 12.4, "mean_born_charges_e": {"In": 3.15, "O": -2.06, "Sn": 3.84, "Zn": 2.14}}, "run_times": ["r²SCAN+rVV10 relaxation, perturbation theory with a field and Allen–Feldman sums in our DFT code (96 atoms): 547 s on 16 vCPUs (AMD EPYC)."]}